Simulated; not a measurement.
{"formula": "Ba2Mn2Bi2O", "space_group": "P6_3/mmc", "property": "magnetocrystalline anisotropy and orbital moments", "method": {"name": "r²SCAN with spin–orbit coupling, in the projected form, by second variation, without the spins' canting", "program": "dft", "known_error": "On insulators with first-row d³ or high-spin d⁵ ions in our tests, it missed the measured anisotropy by up to 0.35 meV per magnetic atom. On eight of those in the DFT code, second variation missed by up to 0.13 meV, which was half of that crystal's measured value, and gave the wrong sign for one with a tiny anisotropy. r²SCAN has no unique form for spins that can tilt. On 60 random magnets with small cells, in the DFT code but with older PAW data and coarser k-meshes, the spin–orbit part in its multicollinear form, which we trust less, differed from the projected form's by a median of 21%, and had the other sign for 6."}, "notes": ["These values belong to the calculated collinear order, which may well not be the real one, and another order would have others.", "With so heavy an element, second variation can be a third off a self-consistent result.", "None of the insulators with first-row d³ or high-spin d⁵ ions that we set against measurement had a measured anisotropy over 0.3 meV per magnetic atom. Where the calculated one was larger, PBE and r²SCAN have differed by as much as a factor of two or three.", "The anisotropy is for 0 K, and includes the dipolar energy. We haven't tested the orbital moments against measurements.", "The remaining notes are on the crystal's structure and ground state.", "Without spin–orbit coupling, the gap in r²SCAN+rVV10 of a compound of Pb, Bi or Po can be far wider than the real one, as it is in PbTe and Bi₂Te₃.", "With spin–orbit coupling a gap in r²SCAN+rVV10 is usually too narrow, so it needn't be nearer the real one than the gap without.", "r²SCAN+rVV10 can choose the wrong magnetic order, or give one to a crystal that really has none."], "caution": "The crystal's structure or ground state is in some doubt; see the notes after the results.", "structure": {"cell": {"a": 4.787, "c": 19.991}, "sites": [["Ba", "2a", 0, 0, 0], ["Ba", "2b", 0, 0, 0.25], ["Mn", "4f", "1/3", "2/3", 0.1522], ["Bi", "4f", "1/3", "2/3", 0.6137], ["O", "2c", "1/3", "2/3", 0.25]], "relaxed_in": "r²SCAN+rVV10", "starting_structure": "a measured one from the Crystallography Open Database"}, "values": {"anisotropy_constant_MJ_per_m3": 0.71, "anisotropy_energy_meV_per_magnetic_atom": 0.44, "easy_axis": "c", "hard_axis": "a", "direction_is_clear_of_the_known_error": true, "orbital_moments_μB": {"spins along c": {"Mn": 0.055}, "spins along [120]": {"Mn": 0.029}}}, "ground_state": {"method": "r²SCAN+rVV10", "program": "dft", "energy_above_hull_meV_per_atom": 0, "magnetic_order": "antiferromagnetic"}, "notes_on_the_results": {"notes": ["In the calculated order, spins are opposed in all of the Mn–Mn pairs at 3.91 Å and in 2/3 at 4.79 Å. The real crystal's pattern can be another.", "Spin–orbit coupling is added to the collinear state by second variation. In r²SCAN the spin moments within atomic spheres are Mn ±3.67 μB. Without spin–orbit coupling, and on a rough k-mesh, the gap is about 1.0 eV.", "The easiest direction is c. Spins along [120] cost 0.44 meV per magnetic atom more, and along a, the hardest, 0.52. The barrier between the first two is K = 0.71 MJ/m³, to within about 0.02 from the k-points and their smearing. The order has less symmetry than the crystal, and this is for the domain whose spins are reversed by the shortest step along [110] and kept by that along a.", "In meV per magnetic atom, the energy along [120] less that along c is made of +0.42 from spin–orbit coupling in second variation and +0.02 from the dipolar fields between the atoms (without a sample's shape). Half the change in each element's spin–orbit energy is Ba +0.00, Mn +0.32, Bi +0.09, O −0.01. That splits what two elements cause together equally between them, and would add up to the first part if second order were exact.", "Orbital moments are means over a site's atoms, projected on orthogonalised (Löwdin) atomic orbitals, in second variation, and positive where parallel to the atom's spin.", "The dipolar part is summed over the spin density of the run without spin–orbit coupling. It leaves out each atom's field on itself, taking an atom to be all the points that lie nearest to it. With touching spheres as the atoms, it would be +0.01 meV per magnetic atom, in place of +0.02.", "In its projected form, r²SCAN sees the spin density only along the direction that is being tested, so a tilt of the spins away from that direction has no exchange field. Symmetry lets the spins cant when they lie along some of these directions. The projected form leaves out the energy of that canting, which can exceed the whole anisotropy, and reverse its sign. Second variation in the multicollinear form, which includes canting but can also give an ion a false anisotropy, above all one of spin ½, would make the whole energy along [120] less that along c +0.36 meV per magnetic atom, in place of +0.44.", "The finest k-mesh has 192 points, with a smearing of 0.05 eV. The directions are compared by their free energies at that smearing. The PAW data and the cutoff, of 594 eV, are the defaults of the DFT code.", "The remaining notes are on the crystal's structure and ground state.", "In its magnetic order, a distortion strains the crystal by up to 0.4% and shifts atoms by up to 0.02 Å, which is averaged out in the structure that is given.", "The ground state's band edges weren't searched for again with spin–orbit coupling, so its gap with that may be too wide."]}, "run_times": {"this_property": ["r²SCAN single point (28 atoms, 24 k-points, spin-polarised): 30 s on 16 vCPUs (Intel Xeon).", "NumPy and SciPy, dipolar sum over the spin density: 13 s on 16 vCPUs (Intel Xeon).", "r²SCAN single point with force-theorem magnetic anisotropy, continued from the converged state, 3 runs (28 atoms, 24 k-points, spin-polarised): from 3.2 min to 11 min (192-point k-mesh for the non-self-consistent bands) on 16 vCPUs (Intel Xeon), summing to 22 min.", "Together these used 6.0 vCPU-hours."]}}